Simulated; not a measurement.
{"formula": "TaVO4", "space_group": "P2/c", "property": "magnetic ordering temperature, exchange couplings and magnons", "method": {"name": "r²SCAN+U (U = 1 eV on V) fit to collinear orders' energies, with a classical Monte Carlo", "program": "The DFT code and UppASD 6.0.2", "known_error": "On oxides and fluorides with a U it was mostly too low, and came within a quarter of the measured ordering temperature for 7 of 9 in our first test but only 1 of 11 in a second, where it gave 0.1 to 2 times the measured one, and it was far too high for a ferromagnetic iodide."}, "notes": ["The couplings are from the energies of collinear orders, with the relaxed crystal held. 21 runs were made, in cells of up to 24 atoms. The k-meshes have 36 to 72 points.", "The magnons are from linear spin-wave theory without anisotropy.", "The Curie–Weiss temperature is much rougher than an ordering temperature, and can have the wrong sign where couplings compete.", "A coupling's neighbours are the number of such pairs that an atom of its first site has, on average.", "With the same couplings, quantum spins S would have mean-field and Curie–Weiss temperatures (S + 1)/S times as large as these classical ones.", "With a U the couplings and magnons may still be too strong. Classical spins order too low, which can hide that in the temperature.", "The values leave out spin–orbit coupling.", "The remaining notes are on the crystal's structure and ground state.", "In our tests on oxides, the gap in r²SCAN with a U missed measured ones by 0.5 eV on average, and was about as often too wide as too narrow.", "r²SCAN+U can choose the wrong magnetic order, or give one to a crystal that really has none."], "structure": {"cell": {"a": 4.642, "b": 5.591, "c": 5.062, "beta": 91.29}, "sites": [["Ta", "2e", 0, 0.1758, 0.25], ["V", "2f", 0.5, 0.6532, 0.25], ["O", "4g", 0.224, 0.1158, 0.5813], ["O", "4g", 0.2688, 0.3832, 0.091]], "relaxed_in": "r²SCAN+U (U = 1 eV on V)", "starting_structure": "a calculated one from the Alexandria database"}, "values": {"neel_temperature_K": 20, "mean_field_temperature_K": 55, "curie_weiss_temperature_K": -47, "model_keeps_the_order": true, "magnon_bandwidth_meV": 15, "fastest_magnon_speed_km_per_s": 5.3, "slowest_magnon_speed_km_per_s": 1.6, "mean_spins_with_what_they_induce_μB": {"V": 2.0}, "chief_couplings": [{"pair": "V–V", "distance_Å": 3.06, "neighbours": 2, "spins": "opposed", "J_meV": -6.43}, {"pair": "V–V", "distance_Å": 4.64, "neighbours": 2, "spins": "opposed", "J_meV": -0.16}, {"pair": "V–V", "distance_Å": 4.64, "neighbours": 2, "spins": "opposed", "J_meV": 0.06}, {"pair": "V–V", "distance_Å": 5.06, "neighbours": 2, "spins": "parallel", "J_meV": 0.14}, {"pair": "V–V", "distance_Å": 5.51, "neighbours": 2, "spins": "parallel", "J_meV": 0.31}, {"pair": "V–V", "distance_Å": 5.59, "neighbours": 2, "spins": "parallel", "J_meV": 0.11}, {"pair": "V–V", "distance_Å": 6.52, "neighbours": 2, "spins": "parallel", "J_meV": -0.05}, {"pair": "V–V", "distance_Å": 6.79, "neighbours": 2, "spins": "opposed", "J_meV": 0.04}, {"pair": "V–V", "distance_Å": 7.27, "neighbours": 4, "spins": "opposed", "J_meV": -0.07}]}, "ground_state": {"method": "r²SCAN+U", "program": "dft", "energy_above_hull_meV_per_atom": 0, "magnetic_order": "antiferromagnetic"}, "notes_on_the_results": {"notes": ["They are fitted to E = −Σ J e·e over pairs of unit vectors, so a positive J favours parallel spins. There are 9 couplings, out to 7.3 Å, which take in those of longer bonds. The fit has no separate term for 3 bonds within that reach. The fit misses the energies by 0.03 meV per spin, where those energies span 14 meV per spin.", "All of one atom's couplings add up to: V +14.3 meV. In such a sum each counts as positive where it favours this order. In the model, parallel spins lie 13 meV per spin above this order, with the structure held.", "In the model this order is stable against every small turn, so no spiral, canting or other order lies lower."]}, "run_times": {"this_property": ["r²SCAN+U single point, 14 runs (spin-polarised): from 14 s (12 atoms, 72 k-points) to 50 s (24 atoms, 40 k-points) on 4 vCPUs (AMD EPYC), summing to 7.3 min.", "r²SCAN+U single point, 7 runs (24 atoms, spin-polarised): from 9 s (45 k-points) to 14 s (36 k-points) on 16 vCPUs (AMD EPYC), summing to 78 s.", "UppASD, classical Heisenberg Monte Carlo temperature scan with the model's ground state and spin waves (4 spins and 40 couplings per cell, supercells of some thousands of spins): 25 s on 16 vCPUs (AMD EPYC).", "Together these used 57 vCPU-minutes."]}}